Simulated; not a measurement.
{"formula": "Ti3WMn2", "space_group": "P4/mmm", "property": "orbital make-up of the electronic states", "method": {"name": "r²SCAN, with Löwdin's projections of the states", "program": "our DFT code", "known_error": "In our tests on 61 crystals, our DFT code and VASP agreed within 0.05 eV on a centre and 1 point on a share nine times in ten, but another choice of orbitals often changes a share by 10 to 60% of itself, and typically moves a centre by 0.1 eV, or by 0.3 for an early metal's d and 0.7 for a metal's p."}, "notes": ["Our DFT code projects the states on free atoms' orbitals, made orthogonal by Löwdin's method, and our own script averages over energy, so counts and shares are approximate.", "A shell's centre is the mean energy of the middle 80% of its filled states, over all its element's atoms, and its marks are the means around their 10% and 90% points. Its count includes its share of the bonds, so a formally empty shell has one too.", "Energies are from the Fermi level, and states are counted down to −12 eV, or −17 for Ti 3d and W 5d. A shell may have gaps between its marks, so its centre is a mean and needn't be a level. Weight in a distant band can pull a mark far out, and the centre too.", "Densities of states are of both spins, and are converged to about 5%, except beside narrow peaks and in dips. Those at the Fermi level are averaged over about 0.1 eV, so beside a steep edge they take in its tail.", "The rest of the states lies in shells that aren't named, such as most elements' outer s, or in no orbital, as between the atoms. Most metals' empty p shells aren't projected on, so their neighbours' counts and shares take in part of that weight.", "These states are calculated without spin–orbit coupling, which would split W 5d.", "The remaining notes are on the crystal's structure and ground state.", "r²SCAN can give a metal moments that are too large, or that the real one lacks, and can choose the wrong order.", "r²SCAN's large moments on Mn made several metals' volumes over 5% too large in our tests."], "values": {"filled_shells": {"Ti 3d": {"electrons_per_atom": 2.9, "centre_eV": -1.58, "lower_mark_eV": -3.4, "upper_mark_eV": -0.3}, "W 5d": {"electrons_per_atom": 5.2, "centre_eV": -1.8, "lower_mark_eV": -3.5, "upper_mark_eV": -0.5}, "Mn 3d": {"electrons_per_atom": 5.7, "centre_eV": -2.41, "lower_mark_eV": -3.5, "upper_mark_eV": -0.7}}, "states_at_the_fermi_level_per_eV_per_atom": 1.06, "mean_states_per_eV_per_atom_in_ranges_from_the_fermi_level": {"−1.5 to 0 eV": 1.19, "−0.3 to 0 eV": 1.2, "0 to 0.3 eV": 1.03, "0 to 1.5 eV": 0.87}, "shares_at_the_fermi_level_percent": {"Ti 3d": 45, "Mn 3d": 27, "W 5d": 11, "the rest": 16}, "states_at_the_fermi_level_per_eV_per_atom_of_its_element": {"Ti 3d": 0.96, "W 5d": 0.73, "Mn 3d": 0.88}}, "structure": {"cell": {"a": 3.197, "c": 9.078}, "sites": [["Ti", "1a", 0, 0, 0], ["Ti", "2g", 0, 0, 0.3341], ["W", "1d", 0.5, 0.5, 0.5], ["Mn", "2h", 0.5, 0.5, 0.1568]], "relaxed_in": "r²SCAN", "starting_structure": "a calculated one from the Alexandria database"}, "ground_state": {"method": "r²SCAN", "program": "our DFT code", "energy_above_hull_meV_per_atom": 54, "magnetic_order": "antiferromagnetic"}, "notes_on_the_results": {"notes": ["Within 1.5 eV of the Fermi level the density of states, per eV and atom and averaged over about 0.1 eV, is highest (1.40) at −0.90 eV. Within 1.5 eV of the Fermi level it is lowest (0.62) at +0.80 eV."]}, "run_times": {"this_property": ["Our DFT code, r²SCAN single point with density of states (12 atoms, 363 k-points, 1,764-point k-mesh for the density of states, spin-polarised): 55 s on 16 vCPUs (AMD EPYC)."]}}